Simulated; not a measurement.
{"formula": "Rb2KCrF6", "space_group": "I4/m", "property": "lattice thermal conductivity", "of": {"temperature_K": 300}, "method": {"name": "the phonons' Boltzmann equation with three-phonon, four-phonon and isotope scattering but none by spins, and wave-like tunnelling between branches, on forces from r²SCAN+U", "program": "The DFT code, phono3py 4.13 and FourPhonon 1.3, with our own scripts for the force constants", "known_error": "In our tests near 300 K, some in PBEsol, crystals that were too anharmonic for this method or had imaginary modes came out at 0.3 to 4 times the measured value."}, "notes": ["The crystal is taken as perfectly ordered, and any mixing of its elements on one kind of site, as in a solid solution, would usually lower the conductivity, and greatly if their masses differ widely.", "The forces are those of the ferromagnetic state that was calculated, at 0 K. Heat that the spins carry is left out, and so is their scattering of phonons. That scattering would lower the lattice's part, above all where the spins are disordered. In our test at 300 K, MnF₂, MnO and MnTe, and NiO and Fe₂O₃ with a U, came out at 0.7 to 1.4 times their measured conductivities, but Cr₂O₃ at 3.4 times.", "An element's sites are numbered in the order in which the structure lists them.", "Wavevectors q are in the reciprocal axes of the conventional cell.", "The remaining notes are on the crystal's structure and ground state.", "In our tests on five chlorides and bromides, the gap in r²SCAN with a U was up to 1.5 eV too narrow. We have tested no fluoride, whose gap may be several eV too narrow.", "r²SCAN+U can choose the wrong magnetic order, or give one to a crystal that really has none."], "caution": "Some of these results are doubtful; see the notes after them.", "values": {"conductivity_W_per_m_K": null}, "structure": {"cell": {"a": 13.723, "c": 8.883}, "sites": [["Rb", "4d", 0, 0.5, 0.25], ["Rb", "16i", 0.1062, 0.2124, 0.2255], ["K", "2a", 0, 0, 0], ["K", "8h", 0.237, 0.4129, 0], ["Cr", "2b", 0, 0, 0.5], ["Cr", "8h", 0.0951, 0.6962, 0], ["F", "4e", 0, 0, 0.2846], ["F", "8h", 0.0386, 0.3463, 0], ["F", "8h", 0.0522, 0.8284, 0], ["F", "8h", 0.1375, 0.5648, 0], ["F", "8h", 0.228, 0.7413, 0], ["F", "8h", 0.3743, 0.5624, 0], ["F", "16i", 0.0958, 0.6991, 0.2169]], "relaxed_in": "r²SCAN+U (U = 1 eV on Cr)", "starting_structure": "a calculated one from the Materials Project"}, "ground_state": {"method": "r²SCAN+U", "program": "dft", "energy_above_hull_meV_per_atom": 0, "magnetic_order": "ferromagnetic", "kind_of_order_is_decided_in_this_method": false}, "notes_on_the_results": {"notes": ["The conductivity isn't settled, since at 300 K the calculated widths of its phonons are on average 21.9% of their frequencies, counting none as over 100%, and we trust this perturbation theory only up to 8%. Without four-phonon scattering, whose calculated rates are unsure once they are so high, the mean width would be 8.9%. The fitted force constants give no imaginary phonon.", "The solution itself came to 0.41 W/(m K), as a mean over directions. That and the figures below may be far off, and count as no values. In our tests, crystals that were too anharmonic mostly came out at 0.4 to 0.9 times their measured conductivities, but CuI at 4 times. The force constants were fitted to the forces in 36 randomly displaced supercells, with Born charges found by perturbation theory with PBEsol+U, on the crystal as relaxed in that, with a U of 2.8 eV on Cr.", "By direction, the solution came to 0.40 W/(m K) in the plane of a and b, and 0.45 along c.", "The heat capacity is 2.18 MJ/(m³ K). In displacements as large as classical thermal motion's, the cubic forces are 22% of the harmonic ones. The strongest bonds set that figure, which says little of a loosely held atom. Over all the modes, most of which carry little heat, the phonons' widths are on average 21.9% of their frequencies, and would be 8.9% without four-phonon scattering. Four-phonon collisions make 49% of the scattering of those that carry the heat.", "Half of the heat is carried by phonons below 84 cm⁻¹, and nine tenths below 457, in a spectrum that reaches 594 and whose widest gap runs from 319 to 423. Half is carried by free paths of over 0.33 nm, in modes that hold 2.9% of the heat capacity. Half is carried by phonons that are faster than 1.1 km/s, and half by those that live longer than 0.42 ps. These medians follow whichever modes still carry the heat, so more scattering can raise them.", "By frequency, in steps of 100 cm⁻¹ from zero, the shares of the heat are 54, 22, 10, 3, 3 and 9%. By branch, counted from the lowest at each wavevector, the first 6 carry 4, 12, 4, 3, 16 and 0%, and the other 144 together 61%.", "These are the 8 modes with the largest shares of the heat on this mesh of 90 wavevectors, each with its number of equivalent wavevectors, its frequency, speed and lifetime, and their joint share: branch 5 at q = (0, 0, 1/5), ×2, 34 cm⁻¹, 4.1 km/s, 1.3 ps, 7.6%; branch 5 at q = (1/3, 0, 0), ×4, 33 cm⁻¹, 3.7 km/s, 0.62 ps, 6.7%; branch 2 at q = (1/3, 0, 0), ×4, 18 cm⁻¹, 2.3 km/s, 1.4 ps, 5.6%; branch 2 at q = (1/3, 0, 1/5), ×8, 27 cm⁻¹, 2.1 km/s, 0.51 ps, 2.9%; branch 11 at q = (1/3, 1/3, 1/5), ×8, 54 cm⁻¹, 2.1 km/s, 0.34 ps, 1.8%; branch 1 at q = (1/3, 0, 0), ×4, 14 cm⁻¹, 1.5 km/s, 0.77 ps, 1.3%; branch 64 at q = (1/3, 0, 2/5), ×8, 147 cm⁻¹, 2.3 km/s, 0.28 ps, 1.3%; branch 2 at q = (1/3, 1/3, 0), ×4, 25 cm⁻¹, 2.1 km/s, 0.42 ps, 1.2%. The modes nearest Γ also stand for the longer waves that the mesh misses, so their shares, and those of the lowest frequencies, depend on the mesh. The four-phonon rates are sampled at random, so the lifetime and share of a mode that is scattered mostly that way can be far off.", "It would be 21% higher without four-phonon scattering, the same with one isotope of each element, and the same by relaxation times. Tunnelling between modes gives 87% of it, or 0.36 W/(m K), which is left out of the shares of the heat above. In grains of 100 nm, whose walls scatter every phonon, it is 0.41 W/(m K), or 100% as much. That includes 0.36 W/(m K) of tunnelling, which was calculated again with the walls' scattering added to the modes' widths. Of the heat in those grains, tunnelling aside, half is carried below 86 cm⁻¹ and nine tenths below 458, and the lowest three branches carry 19%. With tunnelling, the conductivity within such a grain is 0.40 W/(m K) along a, 0.40 along b and 0.45 along c. Tunnelling isn't calculated again for the mean values without four-phonon scattering and with one isotope of each element, but is held at 0.36 W/(m K).", "By the fitted force constants, the lowest optical mode at Γ is 29 cm⁻¹, with 59% of its kinetic energy on F (25% on F1 and 14% on F6) and 39% on Rb (38% on Rb2); and the lowest mode of the waves that double the cell, at q = (1/2, 1/2, 0), is 14 cm⁻¹, with 48% of its kinetic energy on F (17% on F1) and 45% on Rb (40% on Rb2). Under 40 cm⁻¹ the fit can be off by tens of cm⁻¹, and can hide a weak instability. A mode can be low because its atoms are heavy, so these shares needn't show which atom is held most loosely.", "At 300 K its phonons are strongly damped. Heat then also shifts their frequencies, which is left out, and can change the value by a third or more.", "In its harmonic spectrum, by frozen waves, a mode at Γ or on the zone's boundary is too soft, beside the calculation's noise, to be sure of its frequency or that it's real.", "The remaining notes are on the crystal's structure and ground state.", "The magnetic order is undecided, since the lowest states are too close to rank with confidence.", "The gap depends on the order: in r²SCAN+U and on the same k-points, another state, with opposed spins and no net moment, has a gap that is 0.07 eV wider."]}, "run_times": {"this_property": ["Drawing of randomly displaced supercells: 6 s on 4 vCPUs (AMD EPYC).", "r²SCAN+U single point, 40 runs (spin-polarised): from 37 s (150 atoms, 2 k-points) to 4.1 min (250 atoms, 4 k-points) on 16 vCPUs, summing to 63 min.", "PBEsol+U single point, 2 runs (50 atoms, spin-polarised): 16 s (3×3×3 k-mesh) and 20 s (45 k-points) on 16 vCPUs (AMD EPYC).", "PBEsol+U relaxation (50 atoms, 3×3×3 k-mesh, spin-polarised, 4 steps): 23 s on 16 vCPUs (AMD EPYC).", "PBEsol+U single point with band energies, 3 runs (50 atoms, 45 k-points, spin-polarised): from 46 s (bands at 29 k-points) to 59 s (bands at 41 k-points) on 16 vCPUs (AMD EPYC), summing to 2.5 min.", "PBEsol+U DFPT permittivity and Born charges with their ground state (50 atoms, 3×3×3 k-mesh, further k-points of its own for the field's response, spin-polarised): 1.9 min on 16 vCPUs (AMD EPYC).", "phono3py and FourPhonon, phonon Boltzmann transport with three-phonon scattering and randomly sampled four-phonon processes, after a fit of force constants to given forces (50 atoms, 90 three-phonon q-points): 9.1 min on 16 vCPUs (Intel Xeon).", "Together these used 21 vCPU-hours."]}}